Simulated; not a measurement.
{"formula": "Na3Mg2NpS6", "space_group": "C2/m", "property": "refractive index and optical absorption", "method": {"name": "r²SCAN by independent particles, moved to HSE06's gap, without excitons, local fields, phonons or spin–orbit coupling", "program": "dft", "known_error": "We have no test on magnets, and in our tests on 54 other crystals with direct gaps over 1.2 eV, it missed the refractive index measured below the gap by 3% on average."}, "notes": ["Spin–orbit coupling, which is left out, splits a partly filled f shell, and may change the gap and this spectrum markedly.", "The onsets share the error of HSE06's gap. We have no test on such magnets, and in our tests on four magnetic dioxides of actinides HSE06 missed the measured gap by 0.3 eV on average.", "The remaining notes are on the crystal's structure and ground state.", "A partly filled 5f shell has several states in r²SCAN, and a calculation can end in one that is up to 0.1 eV per atom above the lowest, with another gap and another ranking of the magnetic orders.", "The ground state's moments on neptunium are the spins alone, without the orbital moments that spin–orbit coupling brings. The real moments on neptunium, and their order, may be quite different, or they may vanish.", "r²SCAN puts the filled 5f levels of neptunium too high and the empty ones too low, so the real gap may be much wider than r²SCAN's.", "With spin–orbit coupling a gap in r²SCAN is usually too narrow, so it needn't be nearer the real one than the gap without.", "r²SCAN can choose the wrong magnetic order, or give one to a crystal that really has none."], "caution": "Some of these results are doubtful; see the notes after them.", "values": {"refractive_index_at_long_wavelengths": 2.29, "electronic_permittivity": 5.22, "refractive_index_at_589_nm": 2.48, "refractive_index_at_589_nm_by_polarisation": {"perpendicular to the ab plane": 2.32, "along b": 2.55, "along a": 2.57}, "birefringence_at_long_wavelengths": 0.164, "birefringence_at_589_nm": 0.253, "abbe_number": null, "onset_of_direct_absorption_at_1_per_μm_eV": 2.46, "onset_above_band_gap_eV": 0.41, "onset_of_direct_absorption_at_10_per_μm_eV": 2.85, "direct_absorption_at_589_nm_per_μm": 0, "efficiency_of_an_ideal_solar_cell_0.5_μm_thick_by_direct_absorption_percent": 11.6}, "structure": {"cell": {"a": 6.574, "b": 11.393, "c": 6.968, "beta": 108.3}, "sites": [["Na", "2a", 0, 0, 0], ["Na", "4g", 0, 0.3321, 0], ["Mg", "4h", 0, 0.1667, 0.5], ["Np", "2d", 0, 0.5, 0.5], ["S", "4i", 0.2422, 0, 0.7201], ["S", "8j", 0.2393, 0.3342, 0.7208]], "relaxed_in": "r²SCAN", "starting_structure": "a calculated one from the Alexandria database"}, "ground_state": {"method": "r²SCAN", "program": "dft", "energy_above_hull_meV_per_atom": 19, "magnetic_order": "antiferromagnetic"}, "notes_on_the_results": {"notes": ["Every transition is moved up by 1.21 eV, which makes the least direct gap 2.12 eV, as in HSE06. The band gap in HSE06 is 2.05 eV, and without phonons nothing is absorbed between the two.", "The transition across r²SCAN's least direct gap is forbidden or nearly so: its Kane energy 2|p|²/m is under 0.01 eV. The first transition at that point whose mean Kane energy is 1 eV or more lies 2.25 eV higher.", "Direct absorption that is under 1 per μm, but can still matter in a thick piece, begins at the least direct gap of 2.12 eV.", "Some polarisation reaches 1 per μm at 2.28 eV, and at 2.84 eV all of them do, a spread of 0.56 eV. The first polarisation lies at 29° from a and the last perpendicular to the ab plane, 61° apart. In between, the strongest absorption falls back to 0.71 per μm, at 2.66 eV.", "Up to 9 eV, the mean ε₂, smoothed by 0.1 eV, has 5 peaks, of which the lowest in energy and the most prominent are 4.1 at 3.2 eV, 4.0 at 4.3 eV, 5.1 at 6.7 eV and 6.9 at 8.3 eV.", "The mean index rises by 0.2036 from 656 to 486 nm, for an Abbe number of 7.3, which doesn't count, since the crystal absorbs at or near those wavelengths.", "Sunlight (AM1.5G) offers 13.5 mA/cm² above the band gap of 2.05 eV, of which a film 500 nm thick on a mirror, with no reflection at its front, absorbs 7.3 by direct transitions. With only the radiative loss of a perfect absorber with that gap, a film's efficiency would be 11.6%. That is as uncertain as the absorption near the edge.", "The shift exceeds the gap that it corrects, so the strength of the absorption near the edge is uncertain. Where that absorption is strong, the index is uncertain too, even at long wavelengths. In a magnet one shift for all transitions is crude, and those within an ion's own shell, which colour many such crystals, are missing. With Np, spin–orbit coupling could lower the edge by anything from almost nothing to about 1.2 eV, and no value from this spectrum is corrected for that. If p, d or f levels of Np form a band edge, spin–orbit coupling mixes them, which can brighten a weak or forbidden transition, though not one that parity forbids, and can shrink the spread between polarisations. r²SCAN misplaces the f levels of Np, so the transitions from or to them are unreliable."]}, "run_times": {"this_property": ["HSE06 single point with band energies, 2 runs (24 atoms, 18 k-points, bands at 5 k-points, spin-polarised): 25 to 43 min each on 16 vCPUs (Intel Xeon).", "PBEsol+U single point, 2 runs (24 atoms, 9 k-points, spin-polarised): 27 s to 1.9 min each on 4 vCPUs (Intel Xeon).", "PBEsol+U search for the lowest filling of the orbitals (24 atoms, 9 k-points, spin-polarised, light settings): 12 min on 4 vCPUs (Intel Xeon).", "r²SCAN single point with independent-particle optics, 2 runs (24 atoms, 96 k-points, spin-polarised): 65 s (1 k-point for the optics, 58 empty bands) and 45 min (119 empty bands, k·p interpolation between the k-points) on 16 vCPUs (Intel Xeon).", "Together these used 31 vCPU-hours."]}}